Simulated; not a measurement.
{"fragment": "cyclo[CH(SiCl3)CHCHCHCH]", "formula": "SiC5H5Cl3", "face": "C54-TiSi₂(111)", "about": "Part of a network of reactions for the thermal atomic layer deposition of TiSi2 on itself. The slab was cut from the crystal at rev-vdW-DF2's lattice (a = 4.805, b = 8.267, c = 8.541 Å), and is 6.9 Å thick, with its lowest 42% of atoms held and Si outermost. In rev-vdW-DF2 it had the lowest surface energy of 26 endings of 9 low-index faces that aren't polar, each in its smallest cell, at chemical potentials midway between those of the film's equilibria with its two neighbouring solids. In rev-vdW-DF2's tests of this slab with Cl, CO and an adatom, a finer k-mesh than the energies' moved an energy of adsorption by up to 0.01 eV (1.1%), a wider cell (where the site was the same) by 0.006 eV (0.5%), and more held layers by 0.04 eV (3.5%), where the percentages are of those energies' mean size. The film is taken to be this form of the crystal, though it may grow in another, or be amorphous.", "method": "Plane-wave PAW DFT. rev-vdW-DF2 made the structures and vibrations, from starts that learned potentials proposed, and r²SCAN+rVV10, optB88-vdW and RPBE are single points on those structures. optB88-vdW is close kin to rev-vdW-DF2, so their agreement shows little, and RPBE has no dispersion, so it binds large fragments too weakly. A star marks what is adsorbed. Each fragment is alone in its cell on a clean face, where a film that grows is crowded and rough. Energies are electronic, with no zero-point energy unless they say so. The slab is Ti24Si48, with its lowest 30 atoms held, in a cell of 1.36 nm² by 25 Å, with a dipole correction. Its k-mesh is 2×2 shifted for structures and 3×3 for energies, which are extrapolated from a Gaussian smearing of 0.2 eV. Each energy had a search for lower electronic states. rev-vdW-DF2's also tested for a magnet, and the other methods have spin only where it found one. Free molecules and solids were relaxed in rev-vdW-DF2 too, in cells and meshes of their own, and each method has one cutoff for them and the slab. Atoms count as bonded within 1.22 times the sum of their covalent radii plus 0.1 Å, and hollows of different stacking aren't told apart. Wavenumbers are with the slab held still, so by the reduced mass the stretch of a bond to one of its atoms is too low, by up to about half where that atom is much the lighter.", "search": "The learned potential PET-MAD relaxed 112 starts, which were made by bringing the free molecule down onto the face, so a form that lies behind a barrier isn't among them. It then tried 96 changes to the lowest. Another learned potential relaxed 144 more starts. DFT relaxed 5 of the proposed structures.", "known_errors": ["Against 9 binding energies of H, O and small molecules on Ru, Rh and Ir, derived from measurements, the mean absolute error was 0.33 eV (29% of the mean size) in rev-vdW-DF2, 0.49 (43%) in r²SCAN+rVV10, 0.33 (29%) in optB88-vdW and 0.29 (25%) in RPBE. In rev-vdW-DF2, all of them were too strong. RPBE's error is mostly that of NH₃ and two alkanes, which it binds too weakly or not at all. In rev-vdW-DF2, 7 differences between them of over 0.2 eV (0.61 on average) were 25% off, and 100% had the right sign. So rev-vdW-DF2 missed our pass mark (0.2 eV and 25%, with differences under 50% off and 85% right in sign). Trends between faces are barely tested. No measured case had a halogen, a precursor or a large ligand, or was on Mo or a compound.", "A random 75 early fragments were searched again, about three times as hard and from another seed. In rev-vdW-DF2 that found a state over 0.1 eV lower (3% of a mean formation energy) in 6 of them, by at most 0.8 eV. The larger ones among them had had about 50 to 65 starts on PET-MAD, where later ones have 112."], "adsorption_energy_eV": {"reaction": "cyclo[CH(SiCl3)CHCHCHCH](g) → cyclo[CH(SiCl3)CHCHCHCH]*", "rev-vdW-DF2": -0.78, "r²SCAN+rVV10": -0.79, "optB88-vdW": -0.9, "RPBE": 0.42, "range": "1.32 eV, 183% of their mean size (0.12 eV without RPBE)", "signs": "differ, but only by RPBE's"}, "formation_energy_eV": {"reaction": "3 HCl(g) + SiH4(g) + 5 CH4(g) → cyclo[CH(SiCl3)CHCHCHCH]* + 11 H2(g)", "rev-vdW-DF2": 2.66, "r²SCAN+rVV10": 3.29, "optB88-vdW": 2.42, "RPBE": 4.94, "range": "2.52 eV, 76% of their mean size (0.87 eV without RPBE)", "signs": "agree"}, "desorption": {"about": "Whole, by detailed balance with an ideal gas, assuming that every collision sticks with no barrier, on 15 sites a nm². It may react sooner. The adsorbate's atoms vibrate harmonically on a rigid slab, with imaginary modes and those under 50 cm⁻¹ raised to that, which understates the entropy of what is loosely bound.", "°C": [200, 300, 400], "rev-vdW-DF2_zero_point_change_on_adsorbing_eV": 0.02, "free_energy_of_adsorption_at_10_Pa_eV": {"rev-vdW-DF2": [0.7, 1.0, 1.3], "r²SCAN+rVV10": [0.69, 0.99, 1.29], "optB88-vdW": [0.58, 0.88, 1.18]}, "log10_rate_constant_per_s": {"rev-vdW-DF2": [11.2, 12.5, 13.4], "r²SCAN+rVV10": [11.1, 12.4, 13.4], "optB88-vdW": [9.9, 11.5, 12.5], "range": [1.3, 1.0, 0.9]}, "unbound_at_this_structure_or_too_weakly_bound_for_a_rate_in": ["RPBE"]}, "in_rev-vdW-DF2": {"bonded": "C to 1 Si (×2)", "bonds_to_the_slab_Å": {"C7–Si(s)": [1.98], "C13–Si(s)": [2.02]}, "own_bonds_Å": {"Cl1–Si2": 2.06, "Si2–Cl3": 2.06, "Si2–Cl4": 2.05, "Si2–C5": 1.88, "C5–C7": 1.55, "C7–C9": 1.49, "C9–C11": 1.36, "C5–C13": 1.55, "C11–C13": 1.48}, "bader_charge_e": -1.09, "bader_charges_e": {"Cl1": -0.74, "Si2": 2.79, "Cl3": -0.74, "Cl4": -0.73, "C5": -0.67, "C7": -0.53, "C9": -0.05, "C11": -0.05, "C13": -0.5}, "work_function_eV": {"clean": 4.68, "with_it": 4.72}, "largest_move_of_a_slab_atom_Å": 0.55, "wavenumbers_cm-1": "17 24 28 71 87 93 114 148 167 191 204 259 263 362 413 537 558 563 626 719 746 750 770 882 897 906 971 998 1012 1057 1088 1121 1189 1198 1247 1319 1513 2785 2961 2965 3096 3115", "poses_and_their_eV_above_it_on_the_structures_mesh": [["C to 1 Si (×2)", 0.0], ["no bond to the slab", 0.1], ["C to 1 Si (×2)", 0.17]], "structure_Å": "Cl1 0.00 0.00 3.82; Si2 1.72 -1.12 3.74; Cl3 3.34 0.16 3.71; Cl4 1.84 -2.29 5.42; C5 1.70 -2.07 2.12; H6 1.55 -1.23 1.41; C7 0.57 -3.12 2.05; H8 -0.35 -2.89 2.61; C9 1.26 -4.38 2.43; H10 0.74 -5.30 2.69; C11 2.61 -4.24 2.33; H12 3.34 -5.04 2.51; C13 2.99 -2.89 1.85; H14 3.90 -2.47 2.30; Si(s) 0.04 -3.33 0.15; Si(s) 3.38 -3.09 -0.12"}, "run_times": ["a search for a fragment's poses with the learned potential PET-MAD (86 atoms): 689 s on 16 vCPUs (AMD EPYC).", "relaxations with a learned potential, and not DFT (86 atoms): 31 s on one shared H100.", "rev-vdW-DF2 relaxation of a slab, 6 runs (72 to 86 atoms): 25 to 514 s each on 16 vCPUs (AMD EPYC, Intel Xeon).", "rev-vdW-DF2 single point on a slab, with a search for lower electronic states, 3 runs (72 to 86 atoms): 14 to 272 s each on 16 vCPUs (AMD EPYC).", "r²SCAN+rVV10 single point on a slab, with a search for lower electronic states, 2 runs (72 to 86 atoms): 85 to 112 s each on 16 vCPUs (AMD EPYC).", "optB88-vdW single point on a slab, with a search for lower electronic states, 2 runs (72 to 86 atoms): 27 to 38 s each on 16 vCPUs (AMD EPYC).", "RPBE single point on a slab, with a search for lower electronic states, 2 runs (72 to 86 atoms): 19 to 48 s each on 16 vCPUs (AMD EPYC).", "rev-vdW-DF2 force constants of an adsorbate by finite differences in the DFT code, 3 runs (86 atoms): 458 to 558 s each on 16 vCPUs (AMD EPYC)."]}